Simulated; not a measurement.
{"formula": "CaAg5SbO6", "space_group": "P-31c", "property": "electronic permittivity and Born charges", "method": {"name": "HSE06 perturbation theory, with the ions held, on the structure from r²SCAN", "program": "dft", "known_error": "In our tests of HSE06 on 19 crystals without moments, the electronic permittivity was typically 2% from the measured one, and at worst 35% too low."}, "notes": ["The indices and the reflectance, at normal incidence, hold well below the gap and above the vibrations, and the polarisability is by Clausius and Mossotti's relation. A single permittivity is a mean over directions, and the single index and the reflectance follow from the mean electronic permittivity. The principal indices are listed lowest first, and the birefringence is their spread.", "Tensors have x along a and y in the plane of a and b, and a Born tensor is that of the atom at its site's listed position, with a row for each direction of the field. An element's sites are numbered in the structure's order.", "The structure's stability wasn't tested in HSE06.", "The values leave out spin–orbit coupling.", "The remaining notes are on the crystal's structure and ground state.", "r²SCAN puts Cu's and Ag's filled d levels too high, so such a compound's gap is typically 0.8 to 1.5 eV too narrow, and can close."], "caution": "Some of these results are doubtful; see the notes after them.", "structure": {"cell": {"a": 5.912, "c": 12.333}, "sites": [["Ag", "4e", 0, 0, 0.1196], ["Ag", "6g", 0.5, 0, 0], ["Ca", "2c", "1/3", "2/3", 0.25], ["Sb", "2d", "2/3", "1/3", 0.25], ["O", "12i", 0.0423, 0.3975, 0.6589]], "relaxed_in": "r²SCAN", "starting_structure": "a guess, made by putting other elements into another crystal's structure, and relaxing or resizing it with learned potentials"}, "values": {"electronic_permittivity": 5.28, "refractive_index": 2.3, "principal_refractive_indices": [2.284, 2.304, 2.304], "birefringence": 0.019, "reflectance_below_the_gap": 0.155, "electronic_polarisability_Å3_per_formula_unit": 26.2, "electronic_permittivity_tensor": [[5.31, 0, 0], [0, 5.31, 0], [0, 0, 5.22]], "born_charges_e": [{"site": "Ag1", "mean": 1.3, "tensor": [[1.57, -0.08, 0], [0.08, 1.57, 0], [0, 0, 0.75]]}, {"site": "Ag2", "mean": 0.95, "tensor": [[0.52, 0.04, -0.24], [-0.01, 0.78, 0.5], [-0.42, 0.21, 1.56]]}, {"site": "Ca", "mean": 2.6, "tensor": [[2.65, 0, 0], [0, 2.65, 0], [0, 0, 2.48]]}, {"site": "Sb", "mean": 5.03, "tensor": [[4.46, 0, 0], [0, 4.46, 0], [0, 0, 6.15]]}, {"site": "O", "mean": -2.18, "tensor": [[-1.99, -0.3, -0.12], [-0.34, -2.08, -0.27], [-0.22, -0.49, -2.47]]}]}, "ground_state": {"method": "r²SCAN", "program": "dft", "energy_above_hull_meV_per_atom": 0, "magnetic_order": "none"}, "notes_on_the_results": {"notes": ["Where the gap without exact exchange is narrow or closed, as it is here, HSE06's electronic permittivity can be far off."]}, "run_times": {"this_property": ["HSE06 single point (26 atoms, 32 k-points): 53 s on 16 vCPUs (Intel Xeon).", "HSE06 DFPT permittivity and Born charges with their ground state (26 atoms, 32 k-points, further k-points of its own for the field's response): 4.8 min on 32 vCPUs (Intel Xeon).", "Together these used 2.8 vCPU-hours."]}}